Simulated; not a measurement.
{"formula": "CaMg6VO8", "space_group": "P4/mmm", "property": "dielectric response", "method": {"name": "r²SCAN+U (U = 1 eV on V) finite displacements for the vibrations and the Born charges, by forces and Berry phases, and HSE06 perturbation theory for the electronic permittivity, at 0 K, in its magnetic order", "program": "dft", "known_error": "In our tests of this method on magnetic insulators in which HSE06 gave a value, most of them with a U, the electronic permittivity was typically 5% from the measured one (12 crystals, whose mean errors reached 10%), and the static one typically 7% (15, many measured at room temperature, whose mean errors reached 21%)."}, "notes": ["Perturbation theory here doesn't take r²SCAN with spin, so the electronic permittivity is HSE06's, on the same structure.", "The indices and the reflectance, at normal incidence, hold well below the gap and above the vibrations, and the polarisability is by Clausius and Mossotti's relation. A single permittivity is a mean over directions, and the single index and the reflectance follow from the mean electronic permittivity. The principal indices are listed lowest first, and the birefringence is their spread.", "Tensors have x along a and y in the plane of a and b, and a Born tensor is that of the atom at its site's listed position, with a row for each direction of the field. An element's sites are numbered in the structure's order.", "The listed frequencies are harmonic, at Γ and transverse, with each degenerate set given once. Stability away from Γ wasn't calculated.", "The remaining notes are on the crystal's structure and ground state.", "In our tests on oxides, the gap in r²SCAN with a U missed measured ones by 0.5 eV on average, and was about as often too wide as too narrow.", "r²SCAN+U can choose the wrong magnetic order, or give one to a crystal that really has none."], "caution": "The crystal's structure or ground state is in some doubt; see the notes after the results.", "structure": {"cell": {"a": 4.327, "c": 8.589}, "sites": [["Ca", "1a", 0, 0, 0], ["Mg", "1b", 0, 0, 0.5], ["Mg", "1d", 0.5, 0.5, 0.5], ["Mg", "4i", 0, 0.5, 0.2574], ["V", "1c", 0.5, 0.5, 0], ["O", "2e", 0, 0.5, 0.5], ["O", "2f", 0, 0.5, 0], ["O", "2g", 0, 0, 0.2651], ["O", "2h", 0.5, 0.5, 0.2552]], "relaxed_in": "r²SCAN+U (U = 1 eV on V)", "starting_structure": "a calculated one from the Materials Project"}, "values": {"static_permittivity": 12.1, "electronic_permittivity": 3.35, "ionic_permittivity": 8.72, "refractive_index": 1.83, "principal_refractive_indices": [1.797, 1.846, 1.846], "birefringence": 0.049, "reflectance_below_the_gap": 0.086, "electronic_polarisability_Å3_per_formula_unit": 16.9, "static_permittivity_tensor": [[12.6, 0, 0], [0, 12.6, 0], [0, 0, 10.9]], "electronic_permittivity_tensor": [[3.41, 0, 0], [0, 3.41, 0], [0, 0, 3.23]], "born_charges_e": [{"site": "Ca", "mean": 2.4, "tensor": [[2.61, 0, 0], [0, 2.61, 0], [0, 0, 1.98]]}, {"site": "Mg1", "mean": 2.02, "tensor": [[1.99, 0, 0], [0, 1.99, 0], [0, 0, 2.08]]}, {"site": "Mg2", "mean": 2.1, "tensor": [[2.03, 0, 0], [0, 2.03, 0], [0, 0, 2.24]]}, {"site": "Mg3", "mean": 2.04, "tensor": [[2.05, 0, 0], [0, 2.02, 0], [0, 0, 2.07]]}, {"site": "V", "mean": 1.7, "tensor": [[1.74, 0, 0], [0, 1.74, 0], [0, 0, 1.61]]}, {"site": "O1", "mean": -2.06, "tensor": [[-2.0, 0, 0], [0, -2.0, 0], [0, 0, -2.17]]}, {"site": "O2", "mean": -2.09, "tensor": [[-2.71, 0, 0], [0, -2.04, 0], [0, 0, -1.51]]}, {"site": "O3", "mean": -2.04, "tensor": [[-2.0, 0, 0], [0, -2.0, 0], [0, 0, -2.11]]}, {"site": "O4", "mean": -2.01, "tensor": [[-1.86, 0, 0], [0, -1.86, 0], [0, 0, -2.3]]}], "infrared_active_frequencies_cm-1": [179, 206, 233, 267, 274, 303, 312, 346, 358, 359, 370, 390, 404, 437, 447, 504, 559, 593, 634], "permittivity_that_each_adds": [0.03, 0.57, 0.27, 0.0, 0.21, 0.09, 4.96, 0.96, 0.13, 0.04, 0.0, 0.03, 0.07, 0.54, 0.35, 0.01, 0.25, 0.02, 0.18], "other_optical_frequencies_cm-1": [206, 271, 280, 324, 324, 324, 334, 439, 469, 493, 641], "highest_polar_longitudinal_frequency_cm-1": 724}, "ground_state": {"method": "r²SCAN+U", "program": "dft", "energy_above_hull_meV_per_atom": 77, "magnetic_order": "antiferromagnetic"}, "notes_on_the_results": {"notes": ["Of the 8.72 that the ions add to the mean permittivity, 4.96 comes from the vibration at 312 cm⁻¹ (kinetic energy 63% O and 37% Mg) and 0.96 from that at 346 cm⁻¹ (44% O, 27% Ca and 21% V). The lowest vibration that adds 0.1 or more is at 206 cm⁻¹ (48% V, 22% O, 17% Ca and 13% Mg), and adds 0.57. The polar vibrations' mean frequency, weighted by what each adds and taken over inverse squares, is 312 cm⁻¹.", "The lowest optical vibration's kinetic energy is 29% Mg, 26% V, 24% O and 21% Ca, and the highest one's 80% O and 20% Mg.", "The structure's symmetry forbids piezoelectricity.", "For comparison, the crystal was relaxed again and calculated wholly in PBEsol, with a U of 2.4 eV on V. Its volume there is 0.1% smaller. Its gap on the k-mesh is then 1.77 eV. That gives a mean electronic permittivity of 3.75 and a static one of 12.6, with the lowest vibration at 174 cm⁻¹. That relaxation, and any run in PBEsol with phonons or Berry phases, count in this record's times, but not in its values.", "The remaining notes are on the crystal's structure and ground state.", "Learned potentials relaxed some other structures of this formula and put them higher, and DFT didn't calculate them, so one may still be lower.", "The lowest calculated mixture of competing phases rests on the fitted energy of V, with which that metal's compounds are usually off by 0.1 eV for each of its atoms, and seldom by over 0.3. Alloys and other metal-rich compounds of V are left out in r²SCAN+U, and one of them might lower the mixture."]}, "run_times": {"this_property": ["r²SCAN+U finite-difference Γ-point phonons with their ground state (32 atoms, 64 k-points, spin-polarised): 5.2 min on 16 vCPUs (Intel Xeon).", "r²SCAN+U single point with Berry-phase polarisation, 22 runs (32 atoms, 100 k-points, spin-polarised): 10 to 78 s each on 16 vCPUs, summing to 14 min.", "HSE06 single point (32 atoms, 18 k-points, spin-polarised): 32 s on 16 vCPUs (Intel Xeon).", "HSE06 DFPT permittivity and Born charges with their ground state (32 atoms, 18 k-points, further k-points of its own for the field's response, spin-polarised): 4.3 min on 32 vCPUs (Intel Xeon).", "PBEsol+U single point, 2 runs (32 atoms, spin-polarised): 15 s (36 k-points) and 21 s (108 k-points) on 4 vCPUs (Intel Xeon).", "PBEsol+U relaxation (32 atoms, 36 k-points, spin-polarised, 5 steps): 13 s on 16 vCPUs (AMD EPYC).", "PBEsol+U single point with band energies, 3 runs (32 atoms, 108 k-points, spin-polarised): from 12 s (bands at 18 k-points) to 21 s (bands at 35 k-points) on 16 vCPUs (AMD EPYC), summing to 54 s.", "PBEsol+U DFPT Γ-point phonons, permittivity and Born charges with their ground state (32 atoms, 64 k-points, further k-points of its own for the field's response, spin-polarised): 3.9 min on 16 vCPUs (Intel Xeon).", "Together these used 9.0 vCPU-hours."]}}